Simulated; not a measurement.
{"formula": "HfMn3", "space_group": "P3m1", "property": "magnetic ground state among collinear orders", "method": {"name": "r²SCAN", "program": "dft", "known_error": "On metals of V to Ni other than oxides and halides in our tests, it told rightly whether a magnet has a net moment or is an antiferromagnet in 82 of 96, made strong magnets' net moments 14% too large on average, and gave moments to 13 of 22 that have no magnetic order. Its competing phases and elements may have used any of our builds. Put on one zero, their energies agreed within 0.13 meV per atom in nine of ten, but about one magnetic run in fifty ended in another state."}, "notes": ["The moments are spins alone, and a site's is that within a sphere whose radius is about 0.4 of its atom's shortest bond.", "A label such as Hf1 counts that element's sites, in the structure's order.", "The values with spin–orbit coupling rest on a further run, with no atom moved and the spins started along c. All the others leave it out.", "Plain r²SCAN's moments in the antiferromagnetic metals that we tested were about right where the measured ones are large, but 1 to 2 μB too high where those are about 2 μB or less. Plain r²SCAN also gives moments, small or large, to many metals that have no magnetic order.", "r²SCAN's large moments on Mn made several metals' volumes over 5% too large in our tests."], "caution": "Some of these results are doubtful; see the notes after them.", "structure": {"cell": {"a": 5.133, "c": 8.184}, "sites": [["Hf", "1a", 0, 0, 0], ["Hf", "1a", 0, 0, 0.3658], ["Hf", "1b", "1/3", "2/3", 0.5103], ["Mn", "1b", "1/3", "2/3", 0.8744], ["Mn", "1c", "2/3", "1/3", 0.436], ["Mn", "1c", "2/3", "1/3", 0.9343], ["Mn", "3d", 0.4955, 0.5045, 0.1866], ["Mn", "3d", 0.8382, 0.1618, 0.6871]], "relaxed_in": "r²SCAN", "starting_structure": "a calculated one, made by putting other elements into a structure from the Materials Project or the Crystallography Open Database and relaxing it with the learned potential PET-OMat"}, "values": {"magnetic_order": "antiferromagnetic", "kind_of_order_is_decided_in_this_method": true, "net_moment_μB_per_formula_unit": 0.0, "site_moments_μB": {"Hf1": [0.13, -0.13], "Hf2": [0.21, -0.21], "Hf3": [0.17, -0.17], "Mn1": [3.97, -3.97], "Mn2": [3.08, -3.08], "Mn3": [3.2, -3.2], "Mn4": [3.17, -3.17, 3.06, -3.06], "Mn5": [3.2, -3.2, 3.12, -3.12]}, "with_spin_orbit": {"sizes_of_spin_moments_μB": {"Hf": 0.17, "Mn": {"from": 3.05, "to": 3.97}}}, "without_it_on_the_same_k_points": {"sizes_of_spin_moments_μB": {"Hf": 0.17, "Mn": {"from": 3.06, "to": 3.97}}}, "list_of_orders": [{"order": "the ground state's order (spins opposed in 2/3 of the Mn4–Mn4 pairs at 2.46 Å, 2/3 of the Mn5–Mn5 pairs at 2.46 Å, all of the Mn3–Mn5 pairs at 2.53 Å and 2/3 of the Mn1–Mn4 pairs at 2.92 Å)", "energy_meV_per_magnetic_atom": -240}, {"order": "spins opposed in 2/3 of the Mn4–Mn4 pairs at 2.46 Å, 2/3 of the Mn5–Mn5 pairs at 2.46 Å, 2/3 of the Mn3–Mn5 pairs at 2.53 Å and 2/3 of the Mn1–Mn4 pairs at 2.92 Å", "energy_meV_per_magnetic_atom": -221}, {"order": "spins opposed in 2/3 of the Mn4–Mn4 pairs at 2.46 Å, none of the Mn5–Mn5 pairs at 2.46 Å, all of the Mn3–Mn5 pairs at 2.53 Å and 2/3 of the Mn1–Mn4 pairs at 2.92 Å", "energy_meV_per_magnetic_atom": -208}, {"order": "parallel spins on Mn1, Mn2, Mn3, Mn4 and Mn5 with Hf1, Hf2 and Hf3 opposed", "energy_meV_per_magnetic_atom": 0}]}, "ground_state": {"method": "r²SCAN", "program": "dft", "energy_above_hull_meV_per_atom": 36}, "notes_on_the_results": {"notes": ["By their coarse meshes of k-points, the list's energies can be several meV off.", "Spins are opposed in 2/3 of the Mn5–Mn5 pairs at 2.49 Å and in 2/3 of the Mn4–Mn4 pairs at 2.50 Å.", "This is the lowest state found from 89 collinear starts. The list's distances and energies, per Mn, are from rougher runs with fewer k-points, on one structure close to the final one. With the two compared states relaxed and with the full k-points, this state lies 219 meV per Mn below the state whose large Mn spins are parallel. The list leaves out further states, from −133 up.", "In its magnetic order, a distortion strains the crystal by up to 1.2% and shifts atoms by up to 0.07 Å, which is averaged out in the structure that is given."]}}